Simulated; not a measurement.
{"formula": "NbReSi", "space_group": "Ima2", "property": "Bader charges", "method": {"name": "r²SCAN, with Bader's analysis of the density", "program": "our DFT code", "known_error": "In our tests on over 100 crystals, our DFT code's and VASP's mean charges of an element differed by 0.01 e in the median, and by about 0.3 e at most, in perchlorates, where our DFT code's match a calculation with all the electrons."}, "notes": ["Sites are numbered by element in the order of the structure's list, and are given only where an element's atoms differ by 0.05 e or more.", "A Bader charge is not an oxidation state: in a salt it's usually smaller, and in an alloy it also counts how the atoms share the space.", "Our own script averages the atoms' charges, and gives any maximum of the density on a bond between two like atoms of a non-metal or metalloid to those atoms.", "Electrons between the atoms, as in an electride, count as an atom's unless the density has a maximum there.", "The values leave out spin–orbit coupling."], "values": {"mean_charges_e": {"Nb": 1.23, "Re": -0.76, "Si": -0.47}, "charges_of_unlike_sites_e": {"Re1": -0.72, "Re2": -0.78, "Si1": 0.04, "Si2": -0.73}, "mean_basin_volumes_Å3": {"Nb": 13.1, "Re": 18.1, "Si": 13.7}}, "structure": {"cell": {"a": 6.95, "b": 11.57, "c": 6.702}, "sites": [["Nb", "4b", 0.25, 0.0029, 0], ["Nb", "4b", 0.25, 0.2123, 0.3804], ["Nb", "4b", 0.25, 0.6962, 0.8841], ["Re", "4a", 0, 0, 0.338], ["Re", "8c", 0.0333, 0.6265, 0.2153], ["Si", "4b", 0.25, 0.0245, 0.5999], ["Si", "8c", 0.0034, 0.6678, 0.5866]], "relaxed_in": "r²SCAN", "starting_structure": "a calculated one from the Materials Project"}, "ground_state": {"method": "r²SCAN", "program": "our DFT code", "energy_above_hull_meV_per_atom": 0, "magnetic_order": "none"}, "run_times": {"this_property": ["Our DFT code, r²SCAN single point with Bader charges (18 atoms, 300 k-points): 39 s on 16 vCPUs (AMD EPYC)."]}}